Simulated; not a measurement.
{"series": "A molecule parts over two of the surface's atoms (the etchant: HF; the proton's relay: none; the surface: bare InAs(110); the atoms to which its halves are drawn: In and As; the earlier steps' gas: HF)", "what_changes": "the number of earlier steps on that atom", "about": "These values are gathered from the members' own records, and the series may have further members that aren't given here. A pair of members is compared in the methods that have both. The methods disagree on it if two put it in opposite orders, each by more than any stated margin, and it's otherwise too close to tell if one is within that margin. Signs are counted likewise. A percentage is null where the mean size is within the margin. Agreement between methods doesn't show that they're right.", "quantities": [{"quantity": "the barrier from the lowest earlier minimum on the surface to the saddle, in eV", "methods_and_checks": ["Plane-wave PAW DFT on slabs in VASP 6.6.1, with no zero-point terms. A learned potential proposed the structures, r²SCAN+rVV10 converged them, and any other method is a single point on those. This sort of step hasn't been checked against measurements. Where 17 saddles from the same search were set against experiments, mostly for small molecules on silicon and metals, r²SCAN+rVV10's energy from the gas was off by 0.38 eV on average (70% of their mean size), and too low in 16. These checks, and any counts of repeated searches, are from calculations in our DFT code, another code. The quickest 26 of 28 steps that were searched afresh in both codes had the same sort of outcome, though in one a search found only a part of the path. Their r²SCAN+rVV10 barriers and other energies differed by a mean 0.018 eV (under 2%), and by at most 0.05 eV but for two reaction energies (0.13 and 0.28 eV), whose searches probably found different products. The other 2 weren't compared. RPBE has no dispersion term, so can put a state that dispersion binds, as it does a large adsorbed molecule, far too high. The methods' agreement is therefore also counted without it."], "members": [{"member": "0", "r²SCAN+rVV10": 0.45, "HSE06-D3(BJ)": 0.56, "rev-vdW-DF2": 0.39, "RPBE": 0.45}, {"member": "1", "note": "Its own record lists a doubt. In its path's product the new halogen lies nearer to a second cation, In53.", "r²SCAN+rVV10": 0.99, "HSE06-D3(BJ)": 1.06, "rev-vdW-DF2": 0.91, "RPBE": 0.87}, {"member": "2", "note": "The reacting atom loses a halogen on the way, so the path doesn't end in the named product. Its path also pulls a cation from its site. On its path the gas has already split at other atoms by intermediate 2, at -0.91 eV in r²SCAN+rVV10, and the way on to the named cation is uphill. In its path's product the new halogen also bridges to a second cation, In50."}], "agreement": {"margin": 0.03, "all methods but RPBE": {"on_each_member's_sign": {"agree": 2, "disagree": 0}, "on_each_pair's_order": {"agree": 1, "disagree": 0}}, "all methods": {"on_each_member's_sign": {"agree": 2, "disagree": 0}, "on_each_pair's_order": {"agree": 1, "disagree": 0}}, "HSE06-D3(BJ) against r²SCAN+rVV10": {"on_each_member's_sign": {"agree": 2, "disagree": 0}, "on_each_pair's_order": {"agree": 1, "disagree": 0}, "mean_difference": 0.09, "mean_absolute_difference_as_percent_of_the_mean_size": 12.5, "mean_absolute_difference_in_changes_between_members_as_percent_of_their_mean_size": 7.4}, "rev-vdW-DF2 against r²SCAN+rVV10": {"on_each_member's_sign": {"agree": 2, "disagree": 0}, "on_each_pair's_order": {"agree": 1, "disagree": 0}, "mean_difference": -0.07, "mean_absolute_difference_as_percent_of_the_mean_size": 9.7, "mean_absolute_difference_in_changes_between_members_as_percent_of_their_mean_size": 3.7}, "RPBE against r²SCAN+rVV10": {"on_each_member's_sign": {"agree": 2, "disagree": 0}, "on_each_pair's_order": {"agree": 1, "disagree": 0}, "mean_difference": -0.06, "mean_absolute_difference_as_percent_of_the_mean_size": 8.3, "mean_absolute_difference_in_changes_between_members_as_percent_of_their_mean_size": 22.2}}}, {"quantity": "the largest rise on the whole way from the reactants to the products, any desorption included, in eV", "methods_and_checks": ["Plane-wave PAW DFT on slabs in VASP 6.6.1, with no zero-point terms. A learned potential proposed the structures, r²SCAN+rVV10 converged them, and any other method is a single point on those. This sort of step hasn't been checked against measurements. Where 17 saddles from the same search were set against experiments, mostly for small molecules on silicon and metals, r²SCAN+rVV10's energy from the gas was off by 0.38 eV on average (70% of their mean size), and too low in 16. These checks, and any counts of repeated searches, are from calculations in our DFT code, another code. The quickest 26 of 28 steps that were searched afresh in both codes had the same sort of outcome, though in one a search found only a part of the path. Their r²SCAN+rVV10 barriers and other energies differed by a mean 0.018 eV (under 2%), and by at most 0.05 eV but for two reaction energies (0.13 and 0.28 eV), whose searches probably found different products. The other 2 weren't compared. RPBE has no dispersion term, so can put a state that dispersion binds, as it does a large adsorbed molecule, far too high. The methods' agreement is therefore also counted without it."], "members": [{"member": "0", "r²SCAN+rVV10": 0.45, "HSE06-D3(BJ)": 0.56, "rev-vdW-DF2": 0.39, "RPBE": 0.45}, {"member": "1", "note": "Its own record lists a doubt. In its path's product the new halogen lies nearer to a second cation, In53.", "r²SCAN+rVV10": 0.99, "HSE06-D3(BJ)": 1.06, "rev-vdW-DF2": 0.91, "RPBE": 0.87}, {"member": "2", "note": "The reacting atom loses a halogen on the way, so the path doesn't end in the named product. Its path also pulls a cation from its site. On its path the gas has already split at other atoms by intermediate 2, at -0.91 eV in r²SCAN+rVV10, and the way on to the named cation is uphill. In its path's product the new halogen also bridges to a second cation, In50."}], "agreement": {"margin": 0.03, "all methods but RPBE": {"on_each_member's_sign": {"agree": 2, "disagree": 0}, "on_each_pair's_order": {"agree": 1, "disagree": 0}}, "all methods": {"on_each_member's_sign": {"agree": 2, "disagree": 0}, "on_each_pair's_order": {"agree": 1, "disagree": 0}}, "HSE06-D3(BJ) against r²SCAN+rVV10": {"on_each_member's_sign": {"agree": 2, "disagree": 0}, "on_each_pair's_order": {"agree": 1, "disagree": 0}, "mean_difference": 0.09, "mean_absolute_difference_as_percent_of_the_mean_size": 12.5, "mean_absolute_difference_in_changes_between_members_as_percent_of_their_mean_size": 7.4}, "rev-vdW-DF2 against r²SCAN+rVV10": {"on_each_member's_sign": {"agree": 2, "disagree": 0}, "on_each_pair's_order": {"agree": 1, "disagree": 0}, "mean_difference": -0.07, "mean_absolute_difference_as_percent_of_the_mean_size": 9.7, "mean_absolute_difference_in_changes_between_members_as_percent_of_their_mean_size": 3.7}, "RPBE against r²SCAN+rVV10": {"on_each_member's_sign": {"agree": 2, "disagree": 0}, "on_each_pair's_order": {"agree": 1, "disagree": 0}, "mean_difference": -0.06, "mean_absolute_difference_as_percent_of_the_mean_size": 8.3, "mean_absolute_difference_in_changes_between_members_as_percent_of_their_mean_size": 22.2}}}, {"quantity": "the saddle's energy from the gas, in eV", "methods_and_checks": ["Plane-wave PAW DFT on slabs in VASP 6.6.1, with no zero-point terms. A learned potential proposed the structures, r²SCAN+rVV10 converged them, and any other method is a single point on those. This sort of step hasn't been checked against measurements. Where 17 saddles from the same search were set against experiments, mostly for small molecules on silicon and metals, r²SCAN+rVV10's energy from the gas was off by 0.38 eV on average (70% of their mean size), and too low in 16. These checks, and any counts of repeated searches, are from calculations in our DFT code, another code. The quickest 26 of 28 steps that were searched afresh in both codes had the same sort of outcome, though in one a search found only a part of the path. Their r²SCAN+rVV10 barriers and other energies differed by a mean 0.018 eV (under 2%), and by at most 0.05 eV but for two reaction energies (0.13 and 0.28 eV), whose searches probably found different products. The other 2 weren't compared. RPBE has no dispersion term, so can put a state that dispersion binds, as it does a large adsorbed molecule, far too high. The methods' agreement is therefore also counted without it."], "members": [{"member": "0", "r²SCAN+rVV10": -0.13, "HSE06-D3(BJ)": 0.06, "rev-vdW-DF2": -0.09, "RPBE": 0.21}, {"member": "1", "note": "Its own record lists a doubt. In its path's product the new halogen lies nearer to a second cation, In53.", "r²SCAN+rVV10": -0.19, "HSE06-D3(BJ)": 0.02, "rev-vdW-DF2": -0.14, "RPBE": 0.21}, {"member": "2", "note": "The reacting atom loses a halogen on the way, so the path doesn't end in the named product. Its path also pulls a cation from its site. On its path the gas has already split at other atoms by intermediate 2, at -0.91 eV in r²SCAN+rVV10, and the way on to the named cation is uphill. In its path's product the new halogen also bridges to a second cation, In50."}], "agreement": {"margin": 0.03, "all methods but RPBE": {"on_each_member's_sign": {"agree": 0, "disagree": 1, "too_close_to_tell": 1}, "on_each_pair's_order": {"agree": 1, "disagree": 0}}, "all methods": {"on_each_member's_sign": {"agree": 0, "disagree": 2}, "on_each_pair's_order": {"agree": 0, "disagree": 0, "too_close_to_tell": 1}}, "HSE06-D3(BJ) against r²SCAN+rVV10": {"on_each_member's_sign": {"agree": 0, "disagree": 1, "too_close_to_tell": 1}, "on_each_pair's_order": {"agree": 1, "disagree": 0}, "mean_difference": 0.2, "mean_absolute_difference_as_percent_of_the_mean_size": 125.0, "mean_absolute_difference_in_changes_between_members_as_percent_of_their_mean_size": 33.3}, "rev-vdW-DF2 against r²SCAN+rVV10": {"on_each_member's_sign": {"agree": 2, "disagree": 0}, "on_each_pair's_order": {"agree": 1, "disagree": 0}, "mean_difference": 0.045, "mean_absolute_difference_as_percent_of_the_mean_size": 28.1, "mean_absolute_difference_in_changes_between_members_as_percent_of_their_mean_size": 16.7}, "RPBE against r²SCAN+rVV10": {"on_each_member's_sign": {"agree": 0, "disagree": 2}, "on_each_pair's_order": {"agree": 0, "disagree": 0, "too_close_to_tell": 1}, "mean_difference": 0.37, "mean_absolute_difference_as_percent_of_the_mean_size": 231.2, "mean_absolute_difference_in_changes_between_members_as_percent_of_their_mean_size": 100.0}}}, {"quantity": "the adsorption energy, in eV", "methods_and_checks": ["Plane-wave PAW DFT on slabs in VASP 6.6.1, with no zero-point terms. A learned potential proposed the structures, r²SCAN+rVV10 converged them, and any other method is a single point on those. This sort of step hasn't been checked against measurements. Where 17 saddles from the same search were set against experiments, mostly for small molecules on silicon and metals, r²SCAN+rVV10's energy from the gas was off by 0.38 eV on average (70% of their mean size), and too low in 16. These checks, and any counts of repeated searches, are from calculations in our DFT code, another code. The quickest 26 of 28 steps that were searched afresh in both codes had the same sort of outcome, though in one a search found only a part of the path. Their r²SCAN+rVV10 barriers and other energies differed by a mean 0.018 eV (under 2%), and by at most 0.05 eV but for two reaction energies (0.13 and 0.28 eV), whose searches probably found different products. The other 2 weren't compared. RPBE has no dispersion term, so can put a state that dispersion binds, as it does a large adsorbed molecule, far too high. The methods' agreement is therefore also counted without it."], "members": [{"member": "0", "r²SCAN+rVV10": -0.58, "HSE06-D3(BJ)": -0.5, "rev-vdW-DF2": -0.48, "RPBE": -0.24}, {"member": "1", "note": "Its own record lists a doubt. In its path's product the new halogen lies nearer to a second cation, In53.", "r²SCAN+rVV10": -1.18, "HSE06-D3(BJ)": -1.03, "rev-vdW-DF2": -1.05, "RPBE": -0.66}, {"member": "2", "note": "Its own record lists a doubt. Its path also pulls a cation from its site. On its path the gas has already split at other atoms by intermediate 2, at -0.91 eV in r²SCAN+rVV10, and the way on to the named cation is uphill. In its path's product the new halogen also bridges to a second cation, In50.", "r²SCAN+rVV10": -0.97, "HSE06-D3(BJ)": -0.93, "rev-vdW-DF2": -0.83, "RPBE": -0.5}], "agreement": {"margin": 0.03, "all methods but RPBE": {"on_each_member's_sign": {"agree": 3, "disagree": 0}, "on_each_pair's_order": {"agree": 3, "disagree": 0}}, "all methods": {"on_each_member's_sign": {"agree": 3, "disagree": 0}, "on_each_pair's_order": {"agree": 3, "disagree": 0}}, "HSE06-D3(BJ) against r²SCAN+rVV10": {"on_each_member's_sign": {"agree": 3, "disagree": 0}, "on_each_pair's_order": {"agree": 3, "disagree": 0}, "mean_difference": 0.09, "mean_absolute_difference_as_percent_of_the_mean_size": 9.9, "mean_absolute_difference_in_changes_between_members_as_percent_of_their_mean_size": 18.3}, "rev-vdW-DF2 against r²SCAN+rVV10": {"on_each_member's_sign": {"agree": 3, "disagree": 0}, "on_each_pair's_order": {"agree": 3, "disagree": 0}, "mean_difference": 0.123, "mean_absolute_difference_as_percent_of_the_mean_size": 13.6, "mean_absolute_difference_in_changes_between_members_as_percent_of_their_mean_size": 6.7}, "RPBE against r²SCAN+rVV10": {"on_each_member's_sign": {"agree": 3, "disagree": 0}, "on_each_pair's_order": {"agree": 3, "disagree": 0}, "mean_difference": 0.443, "mean_absolute_difference_as_percent_of_the_mean_size": 48.7, "mean_absolute_difference_in_changes_between_members_as_percent_of_their_mean_size": 30.0}}}, {"quantity": "the reaction energy, in eV", "methods_and_checks": ["Plane-wave PAW DFT on slabs in VASP 6.6.1, with no zero-point terms. A learned potential proposed the structures, r²SCAN+rVV10 converged them, and any other method is a single point on those. This sort of step hasn't been checked against measurements. Where 17 saddles from the same search were set against experiments, mostly for small molecules on silicon and metals, r²SCAN+rVV10's energy from the gas was off by 0.38 eV on average (70% of their mean size), and too low in 16. These checks, and any counts of repeated searches, are from calculations in our DFT code, another code. The quickest 26 of 28 steps that were searched afresh in both codes had the same sort of outcome, though in one a search found only a part of the path. Their r²SCAN+rVV10 barriers and other energies differed by a mean 0.018 eV (under 2%), and by at most 0.05 eV but for two reaction energies (0.13 and 0.28 eV), whose searches probably found different products. The other 2 weren't compared. RPBE has no dispersion term, so can put a state that dispersion binds, as it does a large adsorbed molecule, far too high. The methods' agreement is therefore also counted without it."], "members": [{"member": "0", "note": "Its path ends as F (on 1 In) + H (on 1 As). It's to the lowest product found, which is at another bond or site than the path. The path's own is -0.42 eV in r²SCAN+rVV10.", "r²SCAN+rVV10": -0.61, "HSE06-D3(BJ)": -0.51, "rev-vdW-DF2": -0.5, "RPBE": -0.27}, {"member": "1", "note": "Its own record lists a doubt. In its path's product the new halogen lies nearer to a second cation, In53. Its path ends as *InF–F + H (on 1 As), where F63 is shared with In53.", "r²SCAN+rVV10": -0.49, "HSE06-D3(BJ)": -0.24, "rev-vdW-DF2": -0.38, "RPBE": -0.02}, {"member": "2", "note": "Other bonds changed too, so its value isn't this step's. Its path also pulls a cation from its site. On its path the gas has already split at other atoms by intermediate 2, at -0.91 eV in r²SCAN+rVV10, and the way on to the named cation is uphill. In its path's product the new halogen also bridges to a second cation, In50."}], "agreement": {"margin": 0.03, "all methods but RPBE": {"on_each_member's_sign": {"agree": 2, "disagree": 0}, "on_each_pair's_order": {"agree": 1, "disagree": 0}}, "all methods": {"on_each_member's_sign": {"agree": 1, "disagree": 0, "too_close_to_tell": 1}, "on_each_pair's_order": {"agree": 1, "disagree": 0}}, "HSE06-D3(BJ) against r²SCAN+rVV10": {"on_each_member's_sign": {"agree": 2, "disagree": 0}, "on_each_pair's_order": {"agree": 1, "disagree": 0}, "mean_difference": 0.175, "mean_absolute_difference_as_percent_of_the_mean_size": 31.8, "mean_absolute_difference_in_changes_between_members_as_percent_of_their_mean_size": 125.0}, "rev-vdW-DF2 against r²SCAN+rVV10": {"on_each_member's_sign": {"agree": 2, "disagree": 0}, "on_each_pair's_order": {"agree": 1, "disagree": 0}, "mean_difference": 0.11, "mean_absolute_difference_as_percent_of_the_mean_size": 20.0, "mean_absolute_difference_in_changes_between_members_as_percent_of_their_mean_size": 0.0}, "RPBE against r²SCAN+rVV10": {"on_each_member's_sign": {"agree": 1, "disagree": 0, "too_close_to_tell": 1}, "on_each_pair's_order": {"agree": 1, "disagree": 0}, "mean_difference": 0.405, "mean_absolute_difference_as_percent_of_the_mean_size": 73.6, "mean_absolute_difference_in_changes_between_members_as_percent_of_their_mean_size": 108.3}}}]}